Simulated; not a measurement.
{"formula": "Cs2Na(CO3)2", "space_group": "R-3m", "property": "magnetic ground state among collinear orders", "method": {"name": "r²SCAN", "program": "dft", "known_error": "On oxides and halides that come out as metals without a U in our tests, it told rightly whether a magnet has a net moment or is an antiferromagnet in 25 of 44, and gave moments to 32 of 38 that have no magnetic order. Its competing phases and elements may have used any of our builds. Put on one zero, their energies agreed within 0.13 meV per atom in nine of ten, but about one magnetic run in fifty ended in another state."}, "notes": ["The moments are spins alone, and a site's is that within a sphere whose radius is about 0.4 of its atom's shortest bond.", "r²SCAN can give a metal moments that are too large, or that the real one lacks, and can choose the wrong order."], "caution": "Some of these results are doubtful; see the notes after them.", "values": {"magnetic_order": "ferromagnetic", "kind_of_order_is_decided_in_this_method": false, "net_moment_μB_per_formula_unit": 1.0, "magnetisation_T": 0.065, "site_moments_μB": {"O": 0.11}, "spin_polarisation_at_fermi_level_percent": -100, "whole_band_gap_of_the_insulating_spin_eV": 6.01, "list_of_orders": [{"order": "parallel spins", "energy_meV_per_magnetic_atom": 0}, {"order": "no moments", "energy_meV_per_magnetic_atom": 26}]}, "structure": {"cell": {"a": 5.857, "c": 18.214}, "sites": [["Cs", "6c", 0, 0, 0.218], ["Na", "3a", 0, 0, 0], ["C", "6c", 0, 0, 0.4042], ["O", "18h", 0.1263, 0.8737, 0.5959]], "relaxed_in": "r²SCAN", "starting_structure": "a calculated one from the Alexandria database"}, "ground_state": {"method": "r²SCAN", "program": "dft", "energy_above_hull_meV_per_atom": 30}, "notes_on_the_results": {"notes": ["By their coarse meshes of k-points, the list's energies can be several meV off.", "The polarisation is averaged over about 0.1 eV, and is negative since it favours the minority spin.", "The magnetic order is undecided, since a rougher run with opposed spins, which are slight within the atomic spheres, ended near or below parallel spins and wasn't followed up. The values are for the lowest of the other states.", "No state is clearly lower than this one, of those found from seven collinear starts. The list's distances and energies, per O, are from rougher runs with fewer k-points, on the structure relaxed from parallel spins. With the full k-points, and relaxed only where that promised a gain, the best other state lies 26 meV per O higher. One rougher run, whose opposed spins are slight within the atomic spheres, ended 0.1 meV per O above parallel spins, and isn't counted among the other states. So parallel spins may lead by less or not at all.", "The ground state's Fermi level lies less than 0.1 eV above a gap of about 0.5 eV, with 1 electron between them for every 11 atoms, and about 0.2 eV below a gap of about 5.2 eV, with 1 hole between them for every 11 atoms. It is a half-metal, with its gap in the majority spin. The crystal's carriers and moments are those of holes in its anions' p bands. A functional without exact exchange spreads such holes too far, and so can a hybrid on the same symmetric structure. A real crystal would probably trap them, on single anions or in bonds between two, and not be a magnetic metal."]}}